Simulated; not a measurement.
{"formula": "Mg2PdO4", "space_group": "Cmmm", "property": "quasiparticle band gap", "method": {"name": "G₀W₀ from r²SCAN, without phonons or spin–orbit coupling, but for the values that name the coupling", "program": "dft", "known_error": "In our tests on nine compounds of Fe, Co, Ni, Ru or Pt without moments, whose gaps are under 3 eV, G₀W₀ from r²SCAN missed the measured gap by 0.25 eV on average, and was usually too wide."}, "notes": ["For the gap with spin–orbit coupling, each band edge is moved as the coupling moves it in r²SCAN.", "Excitons absorb light below this gap: by some tens of meV in a covalent semiconductor, by up to several tenths of an eV in an oxide, and by 1 to 4 eV where molecular ions or separate groups, such as NO₂⁻ or VO₄³⁻, hold them.", "The DFT code gives the quasiparticle levels, and our own scripts extrapolate them in plane waves and k-points and interpolate them onto a denser mesh of k-points.", "Coordinates of k are in the reciprocal axes of the conventional cell."], "structure": {"cell": {"a": 5.951, "b": 8.487, "c": 3.001}, "sites": [["Mg", "4e", 0.25, 0.25, 0], ["Pd", "2c", 0.5, 0, 0.5], ["O", "4g", 0.2777, 0, 0], ["O", "4j", 0, 0.2635, 0.5]], "relaxed_in": "r²SCAN", "starting_structure": "a guess, made by putting other elements into another crystal's structure, and relaxing or resizing it with learned potentials"}, "values": {"band_gap_eV": 3.8, "gap_type": "direct, or nearly so", "valence_top_at": "zone-boundary point k = (0, 1, 0)", "conduction_bottom_at": "zone-boundary point k = (0, 1, 0)", "least_direct_gap_eV": 3.8, "numerical_error_eV": 0.06, "quasiparticle_weight_at_valence_top": 0.74, "quasiparticle_weight_at_conduction_bottom": 0.77, "gap_between_the_same_states_in_r²SCAN_eV": 1.99, "gap_between_the_same_states_with_bare_exchange_eV": 11.7, "band_gap_with_spin_orbit_eV": 3.79, "least_direct_gap_with_spin_orbit_eV": 3.79}, "ground_state": {"method": "r²SCAN", "program": "dft", "energy_above_hull_meV_per_atom": 0, "band_gap_eV": 1.99, "magnetic_order": "none"}, "notes_on_the_results": {"notes": ["Other k-points, in another valley or along a flat band, lie so near an edge in energy that whether the gap is direct is too close to tell. Taken at face value, the conduction band is 0.04 eV higher at a point near k = (0.49, 0, 0.29) than at the zone-boundary point k = (0, 1, 0).", "On 128 k-points, with the screening and the empty bands cut off at 100 eV, G₀W₀'s gap is an unconverged 3.53 eV. Extrapolating the mesh, from 64 and 128 points, changes that by 0.00 eV. Extrapolating the basis, by runs with harder PAW files and cutoffs of up to 400 eV on a coarser mesh, and by a remainder that is fitted to higher cutoffs in small cells, changes it by +0.26 eV. The numerical error is about ±0.06 eV, mostly from the basis.", "Spin–orbit coupling changes r²SCAN's gap by under 0.02 eV."]}, "run_times": {"this_property": ["G₀W₀@r²SCAN quasiparticle energies with their ground state, 5 runs (7 atoms): from 6 s (16 k-points, 203 bands, 100 eV screening cutoff) to 25 s (16 k-points, 753 bands, 260 eV screening cutoff) on 4 vCPUs (AMD EPYC), summing to 76 s.", "G₀W₀@r²SCAN quasiparticle energies with their ground state (7 atoms, 16 k-points, 1,408 bands, 400 eV screening cutoff): 24 s on 16 vCPUs (AMD EPYC).", "r²SCAN single point with band energies (7 atoms, 120 k-points, bands at 27 k-points): 5 s on 4 vCPUs (AMD EPYC).", "r²SCAN+SOC single point with band energies (7 atoms, 120 k-points, with a search for the band edges over many further k-points): 5 s on 16 vCPUs (AMD EPYC).", "Together these used 13 vCPU-minutes."]}}